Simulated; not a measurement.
{"formula": "B4C", "space_group": "R-3m", "property": "relaxed structure and ground state", "method": {"name": "rVV10", "program": "VASP 6.6.1", "in_general": "The crystal is relaxed with density functional theory in VASP, a plane-wave PAW code, using rVV10, a nonlocal van der Waals functional, with spin. DFT starts from a learned potential's guess (PET-MAD or PET-OMat) where that lies near the starting structure, and from the starting structure too where the guess goes far. A few collinear magnetic orders are tried wherever a moment survives, and the relaxation keeps the starting symmetry unless such an order lowers it. All this is at 0 K, for perfectly ordered crystals, without zero-point energy, spin–orbit coupling or a Hubbard U. VASP gives the energies, forces and stresses, and our own optimiser moves the atoms and the cell, with the stress corrected for the finite cutoff.", "caveats": ["This is the ideal B₁₂(CCC) structure that was first published. Real boron carbide has mostly B₁₁C icosahedra and C–B–C chains, and a model of that is calculated apart."]}, "values": {"volume_Å3_per_atom": 7.44, "density_g_per_cm3": 2.47, "formation_energy_eV_per_atom": -0.047, "band_gap_eV": 1.59, "least_direct_gap_eV": 1.62, "magnetic_order": "none"}, "structure": {"cell": {"a": 5.651, "c": 12.112}, "sites": [["B", "18h", 0.1079, 0.8921, 0.3861], ["B", "18h", 0.1662, 0.8338, 0.1406], ["C", "3a", 0, 0, 0], ["C", "6c", 0, 0, 0.1099]], "relaxed_in": "rVV10", "starting_structure": "a calculated one from the Materials Project", "before_relaxation": {"space_group": "R-3m", "cell": {"a": 5.634, "c": 12.077}, "sites": [["B", "18h", 0.108, 0.892, 0.3861], ["B", "18h", 0.1659, 0.8341, 0.1405], ["C", "3a", 0, 0, 0], ["C", "6c", 0, 0, 0.1099]]}}, "notes_on_the_results": {"notes": ["Relaxed B₄C: space group R-3m, 15 atoms in the primitive cell, 7.44 Å³ per atom, 2.47 g/cm³", "Neighbours: B1 has 6 B (1 at 1.72, 3 at 1.79 and 2 at 1.83 Å). B2 has 1 C at 1.67 Å and 5 B (2 at 1.75 and 3 at 1.79 Å). C1 has 2 C at 1.33 Å (180° apart). C2 has 1 C at 1.33 Å and 3 B at 1.67 Å.", "Formation energy: −0.047 eV per atom, from α-rhombohedral B (space group R-3m) and graphite (space group P6_3/mmc).", "Magnetism: no moments survive from a start with parallel spins.", "Band gap (rVV10): 1.59 eV, indirect, from a point near k = (0.33, 0, 0.29) to a point near k = (0.54, 0, 0.17). At their nearest, the two edges' k-points lie 0.28 Å⁻¹ apart. The least direct gap is 1.62 eV, at the zone-boundary point k = (0.5, 0, 0.5). Here k is in the reciprocal axes of the conventional cell."]}, "run_times": {"this_calculation": ["The learned potential PET-MAD, first guess at the structure, which DFT may not use (15 atoms): 11 s on 4 vCPUs (AMD EPYC).", "VASP, rVV10 single point, 2 runs (15 atoms): 19 s (50 k-points, spin-polarised, light settings) and 32 s (243 k-points) on 32 vCPUs (AMD EPYC).", "The learned potential PET-OMat, finite-difference Hessian to precondition DFT's relaxation (15 atoms): 10 s on 4 vCPUs (AMD EPYC).", "VASP, rVV10 relaxation (15 atoms, 50 k-points, 4 steps): 45 s on 32 vCPUs (Intel Xeon).", "VASP, rVV10 single point with band energies (15 atoms, 80 k-points, bands at 109 k-points): 48 s on 32 vCPUs (AMD EPYC).", "Together these used 78 vCPU-minutes."]}}